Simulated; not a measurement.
{"formula": "Y2BiO5", "space_group": "P2_1/c", "property": "surface energy and work function", "of": {"face": "(1 0 2)", "termination": "half a plane of Y, with YBi at 0.22 Å beneath it as cut"}, "method": {"name": "r²SCAN on a slab", "program": "dft", "known_error": "In our r²SCAN tests, work functions were 0.2 eV too low on average and up to 0.7 (37 faces of 16 crystals), and five elements' mean surface energies within 21% of measurement; compounds' are untested."}, "notes": ["The surface stress is rough: in our test on one face of a metal, it went from 0.8 to 1.9 N/m with the mesh and the thickness.", "The cut leaves half of one plane on each side, and a face that ends in a whole plane can have very different values.", "The cut breaks 17.7 Y–O (2.25 to 2.60 Å) and 7.6 Bi–O (2.20 to 2.64 Å) bonds per nm², for the two new faces together.", "The slab is bare and stoichiometric. A learned potential (PET-OMat) chose its cut and starting positions, from which r²SCAN relaxed it, with its middle held. A reconstruction may have been missed, and no other thickness was tried.", "The values leave out spin–orbit coupling."], "caution": "Some of these results are doubtful; see the notes after them.", "values": {"surface_energy_J_per_m2": null, "work_function_eV": 3.33, "tensile_surface_stress_averaged_over_directions_N_per_m": 0.8, "outer_atoms_move_out_from_slab_middle_A": {"Y": -0.23}}, "structure": {"cell": {"a": 9.365, "b": 7.313, "c": 6.683, "beta": 106.54}, "sites": [["Y", "4e", 0.0065, 0.1253, 0.2402], ["Y", "4e", 0.3408, 0.1295, 0.0418], ["Bi", "4e", 0.3313, 0.6189, 0.0568], ["O", "4e", 0.099, 0.127, 0.9463], ["O", "4e", 0.0993, 0.6202, 0.9709], ["O", "4e", 0.283, 0.6403, 0.3597], ["O", "4e", 0.2834, 0.1109, 0.3468], ["O", "4e", 0.4794, 0.1203, 0.7681]], "relaxed_in": "r²SCAN", "starting_structure": "a calculated one from the Alexandria database", "slab": {"atoms": 128, "thickness_A": 11.1, "surface_cell": {"a": 7.31, "b": 21.6, "gamma": 90.0}}}, "ground_state": {"method": "r²SCAN", "program": "dft", "energy_above_hull_meV_per_atom": 101, "magnetic_order": "none"}, "notes_on_the_results": {"notes": ["Relaxed in a learned potential, the crystal would itself distort in this face's cell. That may have lowered the surface energy by up to 0.14 J/m², so it isn't given as a value. The slab's free planes may have distorted too, so its other values are less sure.", "Relaxing moves O atoms by up to 1.8 Å, so the values are of a face that has rearranged, and may no longer end as it was cut.", "Another cut of this face, which the learned potential puts about as low or lower, wasn't calculated to the end or failed a check.", "The remaining notes are on the crystal's structure and ground state.", "The ground state's bands, in r²SCAN, touch or overlap only slightly, and that functional can close a real gap."]}, "run_times": {"this_property": ["The learned potential PET-OMat, first guess at the structure, which DFT may not use (32 atoms): 14 s on 4 vCPUs (AMD EPYC).", "The learned potential PET-OMat, screening and relaxations of candidate slabs, 6 runs: from 9 s (at most 128 atoms) to 16 min (at most 128 atoms, 14 faces) on 16 vCPUs, summing to 32 min.", "r²SCAN relaxation in a fixed cell, 6 runs (cell with vacuum): from 2.9 min (96 atoms, 12 k-points, 8 steps) to 21 min (128 atoms, 10 k-points, 28 steps) on 16 vCPUs (AMD EPYC), summing to 44 min.", "r²SCAN single point, 9 runs: from 81 s (32 atoms, 540 k-points) to 6.3 min (160 atoms, 16 k-points, cell with vacuum) on 16 vCPUs, summing to 33 min.", "r²SCAN single point with band energies, 4 runs (cell with vacuum): from 4.1 min (96 atoms, 30 k-points, bands at 14 k-points) to 8.5 min (160 atoms, 16 k-points, bands at 14 k-points) on 16 vCPUs (AMD EPYC), summing to 24 min.", "Together these used 35 vCPU-hours.", "These runs were for 6 cuts of its faces together."]}}